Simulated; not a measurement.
{"formula": "MgMnGa2O6", "space_group": "R3", "property": "surface energy and band edges", "of": {"face": "(0 1 -1 5)", "terminations": ["O, with MgGaO at 0.64 Å beneath it as cut", "O, with MnGaO at 0.74 Å beneath it as cut"]}, "method": {"name": "r²SCAN+U (U = 1.7 eV on Mn) on a slab, with HSE06 for the band edges that are marked so", "program": "dft"}, "notes": ["The cut isn't flat, but goes round some atoms.", "The cut breaks 11.9 Ga–O (1.92 to 2.10 Å), 9.5 Mg–O (2.00 to 2.15 Å) and 2.4 Mn–O (1.91 Å) bonds per nm², for the two new faces together.", "The slab's two sides differ, so its energy and stress are their means, and any pair of numbers is in the order of the terminations.", "With a U, the d or f electrons at a face may have several states, and no other was sought.", "The slab is bare and stoichiometric. A learned potential (PET-OMat) chose its cut and starting positions, from which r²SCAN+U relaxed it, with its middle held.", "The remaining notes are on the crystal's structure and ground state.", "In our tests on oxides, the gap in r²SCAN with a U missed measured ones by 0.5 eV on average, and was about as often too wide as too narrow.", "r²SCAN+U can choose the wrong magnetic order, or give one to a crystal that really has none."], "caution": "Some of these results are doubtful; see the notes after them.", "values": {"mean_surface_energy_J_per_m2": null, "ionisation_energy_eV": null, "electron_affinity_eV": null}, "structure": {"cell": {"a": 4.978, "c": 13.484}, "sites": [["Mg", "3a", 0, 0, 0], ["Mn", "3a", 0, 0, 0.4882], ["Ga", "3a", 0, 0, 0.2841], ["Ga", "3a", 0, 0, 0.7919], ["O", "9b", 0.0125, 0.7137, 0.3967], ["O", "9b", 0.0241, 0.3459, 0.5581]], "relaxed_in": "r²SCAN+U (U = 1.7 eV on Mn)", "starting_structure": "a calculated one from the Alexandria database", "slab": {"atoms": 100, "thickness_A": 22.9, "surface_cell": {"a": 4.98, "b": 8.83, "gamma": 106.4}}}, "ground_state": {"method": "r²SCAN+U", "program": "dft", "energy_above_hull_meV_per_atom": 26, "magnetic_order": "antiferromagnetic"}, "notes_on_the_results": {"notes": ["The slab, or the cell that it's set against, may not have kept the crystal's state of spins and orbitals, since the slab has under a quarter of that cell's gap. So its figures are unreliable, and none is given as a value."], "on_the_method": {"known_error": "None applies, since it gives no value."}}, "run_times": {"this_property": ["The learned potential PET-OMat, first guess at the structure, which DFT may not use (20 atoms): 10 s on 4 vCPUs (AMD EPYC).", "The learned potential PET-OMat, screening and relaxations of candidate slabs, 8 runs: from 14 s (at most 96 atoms) to 4.4 min (at most 200 atoms, 6 faces) on 16 vCPUs, summing to 16 min.", "r²SCAN+U single point, 31 runs (spin-polarised): from 11 s (20 atoms, 90 k-points) to 43 min (100 atoms, 77 k-points, cell with vacuum) on 16 vCPUs, summing to 2.9 h.", "r²SCAN+U relaxation in a fixed cell, 6 runs (spin-polarised, cell with vacuum): from 64 s (60 atoms, 8 k-points, 6 steps) to 15 min (160 atoms, 9 k-points, 7 steps) on 16 vCPUs, summing to 24 min.", "r²SCAN+U single point with band energies, 4 runs (spin-polarised): from 18 s (20 atoms, 48 k-points, bands at 1 k-point) to 12 min (100 atoms, 24 k-points, bands at 29 k-points, cell with vacuum) on 16 vCPUs (Intel Xeon), summing to 30 min.", "HSE06 single point with band energies (20 atoms, 48 k-points, bands at 7 k-points, spin-polarised): 1.9 min on 16 vCPUs (Intel Xeon).", "HSE06 single point, 3 runs (spin-polarised, cell with vacuum): from 4.5 min (60 atoms, 6 k-points) to 11 min (100 atoms, 4 k-points) on 16 vCPUs, summing to 20 min.", "Together these used 71 vCPU-hours.", "These runs were for 6 cuts of its faces together."]}}